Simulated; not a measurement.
{"property": "adsorption energy", "adsorbate": "SiHMe3", "adsorbate_name": "trimethylsilane", "adsorbate_formula": "C3H10Si", "surface": "bare Pt(111)", "series": ["Adsorption of trimethylsilyl compounds, Me3SiX, on bare Pt(111), changing the group X", "Adsorption of the methylsilanes on bare Pt(111), changing the number of methyl groups", "Adsorption of SiHMe3 on the close-packed faces of bare metals, changing the metal"], "definition": "The energy of the slab with one adsorbate, less those of the relaxed clean slab and the free adsorbate, so that a negative one means binding. It has no zero-point, thermal or spin–orbit term.", "method": "Plane-wave PAW DFT, with a dipole correction and Gaussian smearing of 0.2 eV, extrapolated to none. r²SCAN+rVV10 relaxed the slabs at a cutoff of 570 eV with a Γ-centred 3×3 mesh. rev-vdW-DF2 and vdW-DF2 each relaxed the lowest structure and its references again, with no search of its own (so a looser form may be lower in it) and with the slab scaled to its own lattice, at 510 eV (570 for vdW-DF2). The free adsorbate is in a box, at Γ with 0.01 eV of smearing, relaxed from a conformer that the learned potential OrbMol chose. The DFT code's cutoffs are the middle of a smooth edge, and its single points have its search for lower electronic states. The slab's runs have no spin.", "slab": "The slab was cut from the bulk crystal, with 4 atomic layers. The lowest 2 are held at the bulk's places. Its cell has 64 Pt, and one adsorbate on one side, which is 0.94 per nm².", "search": "The learned potential PET-MAD with D3 and another learned potential proposed poses from 240 starts and 48 further moves. DFT took a few steps in 10 trials, and went on to relax 5. The search was for the whole molecule, and didn't look for its reactions, whose products may lie much lower. Starts were put in contact, so a barrier may lie between the gas and a structure here.", "known_errors": "Against 16 measured energies of NH₃ and small organic molecules on Cu, Ag, Au and Pt, r²SCAN+rVV10 failed our check. It missed them by 0.22 eV on average (31% of their mean), always binding too strongly, and changes between like cases by 0.22 eV (42%). The other methods' errors in the energies were 11% in rev-vdW-DF2, 34% in vdW-DF2 and 55% in RPBE (4 cases). None of those adsorbates had Si. Against the RPA on its own structures, on Cu, Ru, Mo and TiN, r²SCAN+rVV10 bound molecules more strongly by 0.42 eV on average (44%, in 38 cases), and atoms and radicals by 0.45 eV (12%, in 17). rev-vdW-DF2 did so by 21% and 13%. In 70 random cases, two searches that were at least as thorough as this one differed by over 0.05 eV in five (by up to 1.2 eV, or about 50%), and in a sixth only one of them found a minimum with the molecule whole. So a lower structure is missed in a few per cent or more. In 25 cases, 1.3 to 2 times the area moved the energy by 0.02 eV on average (1%), and 0.19 at most. On ten metallic faces two more held layers moved CO's and O's energies by 0.06 eV on average (2%), and by 0.13 at most.", "notes": ["The energies here count from the unsheared slab, with the crystal's own stacking."], "adsorption_energy_eV": {"r²SCAN+rVV10": -0.64, "rev-vdW-DF2": -0.51, "vdW-DF2": -0.44}, "agreement": "The 3 functionals agree on the sign. They span 0.20 eV, or 31% of r²SCAN+rVV10's value.", "lower_product_from_another_start": {"about": "So in r²SCAN+rVV10 the whole adsorbate is at best metastable. The barrier to this wasn't calculated and may be high, and other products may lie lower.", "binding": "It is split into C3H9Si (bonded to the surface's Pt) and H (bonded to the surface's Pt). Within the adsorbate 1 Si–H bond opened.", "energy_from_the_same_zero_eV": {"r²SCAN+rVV10": -2.29, "rev-vdW-DF2": -1.93, "vdW-DF2": -1.31}}, "log10_of_the_desorption_rate_per_s": {"about": "Only an estimate, which takes the binding energy for the barrier. Its prefactor of 1e16 per second is assumed, and could be off by two or three powers of ten. Each 0.1 eV of error in the energy is about another, and r²SCAN+rVV10 mostly binds too strongly, so the true rate is probably higher, and may lie outside the range. A reaction may come first.", "150 °C": {"r²SCAN+rVV10": 8, "range_over_the_functionals": [8, 11]}, "300 °C": {"r²SCAN+rVV10": 10, "range_over_the_functionals": [10, 12]}}, "in_r²SCAN+rVV10": {"geometry": {"about": "A bond here is a distance within 0.4 Å of the sum of two covalent radii, or 0.3 Å with H, and a partial one within about 0.7 Å.", "binding": "Its H is near enough to the surface's Pt for a long or partial bond.", "bonds_to_the_surface": {"adsorbate H (which had bonds to 1 C) to surface Pt": {"ang": [2.28], "bond_index_ICOBI": [0.04]}}, "height_of_its_lowest_C_over_the_outermost_Pt_ang": 3.39, "its_most_changed_bonds_free_and_adsorbed_ang": {"C–H": [[1.093, 1.109], [1.093, 1.109], [1.093, 1.109], [1.092, 1.092]]}, "largest_move_in_the_slab_but_for_H_ang": {"Pt": 0.01}, "shortest_distance_to_its_periodic_images_ang": 6.19}, "parts_of_the_energy_eV": {"straining_the_slab": 0.0, "straining_the_adsorbate": 0.02, "between_its_periodic_images_without_the_slab": 0.0, "joining_the_two_in_those_shapes": -0.66}, "rVV10's_term_within_the_whole_eV": -0.43, "bader_charges_e": {"net_on_the_adsorbate's_atoms": 0.05, "at_its_closest_bonds_before_and_after": {"adsorbate H (which had bonds to 1 C)": [0.0, 0.0], "surface Pt": [-0.05, -0.05]}}, "dipole_of_the_free_adsorbate_debye": 0.62, "work_function_clean_and_covered_eV": [5.82, 5.52], "d_band_centre_of_the_clean_site_from_the_fermi_level_eV": {"Pt": -2.36}, "structure": {"about": "In Å, from the slab's nearest atom, with z along the outward normal.", "cell_ang": [[11.102, 0.0, 0.0], [-5.551, 9.615, 0.0], [0.0, 0.0, 28.0]], "adsorbate": ["Si -1.40 -0.81 4.01", "H -1.39 -0.81 5.50", "C -2.93 0.06 3.40", "H -3.86 -0.44 3.70", "H -2.92 0.05 2.29", "H -2.98 1.11 3.70", "C -1.38 -2.57 3.40", "H -2.26 -3.14 3.71", "H -0.49 -3.12 3.70", "H -1.39 -2.56 2.29", "C 0.12 0.09 3.39", "H 1.05 -0.39 3.70", "H 0.11 0.08 2.28", "H 0.15 1.13 3.69"], "nearest_atoms_of_the_slab": ["Pt 0.00 0.00 0.00", "Pt -2.79 0.00 0.00", "Pt -1.39 -2.41 0.00", "Pt -5.56 0.00 -0.01", "Pt 0.00 -4.81 -0.01", "Pt 1.38 2.41 -0.01", "Pt -2.78 -4.81 -0.01", "Pt -4.17 2.41 -0.01", "Pt 2.77 0.00 -0.01", "Pt -4.18 -2.41 -0.01", "Pt -1.39 2.41 -0.01", "Pt 1.39 -2.41 -0.01"]}}, "as_the_other_functionals_relaxed_it": {"rev-vdW-DF2": {"lattice_longer_by_percent": 0.7, "distance_from_its_H_to_Pt_ang": 2.36}, "vdW-DF2": {"lattice_longer_by_percent": 4.9, "binding": "No atom of it is within bonding distance of the surface, and it has no ordinary hydrogen bond.", "distance_from_its_H_to_Pt_ang": 2.64}}, "orbital_levels_from_the_vacuum_eV": {"about": "An empty level within 1.2 eV of the vacuum is left out.", "r²SCAN+rVV10": {"free_adsorbate": {"highest_filled": -7.49}}}, "runs_below": "They are those on the slab with its adsorbate, and any that ran out of memory. The references' had like inputs, and are left out with their warnings. The first steps were stopped after six on purpose, which the DFT code can call a failure.", "run_times": ["relaxations with a learned potential, and not DFT (78 atoms): 22 s on one shared H100.", "search for poses with the learned potential PET-MAD-S 1.6.0 and D3 (78 atoms): 695 s on 16 vCPUs (Intel Xeon).", "r²SCAN+rVV10 first steps from several poses in the DFT code, 3 runs (78 atoms): 1,618 to 2,332 s each on 8 vCPUs (AMD EPYC, Intel Xeon).", "r²SCAN+rVV10 relaxation, 4 runs (78 atoms): 414 to 1,434 s each on 8 vCPUs (AMD EPYC).", "r²SCAN+rVV10 single point, 2 runs (78 atoms): 720 to 876 s each on 8 vCPUs (AMD EPYC, Intel Xeon).", "rev-vdW-DF2 relaxation, 2 runs (78 atoms): 156 to 573 s each on 8 vCPUs (AMD EPYC).", "rev-vdW-DF2 single point, 2 runs (78 atoms): 108 to 170 s each on 8 vCPUs (AMD EPYC).", "vdW-DF2 relaxation, 2 runs (78 atoms): 226 to 666 s each on 8 vCPUs (AMD EPYC).", "vdW-DF2 single point, 2 runs (78 atoms): 125 to 154 s each on 16 vCPUs (Intel Xeon)."]}